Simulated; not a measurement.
{"formula": "KMnScTe3", "space_group": "Cmcm", "property": "refractive index and optical absorption", "method": {"name": "r²SCAN+rVV10 by independent particles, moved to HSE06's gap, without excitons, local fields, phonons or spin–orbit coupling", "program": "dft", "known_error": "We have no test on magnets, and in our tests on 54 other crystals with direct gaps over 1.2 eV, it missed the refractive index measured below the gap by 3% on average."}, "notes": ["In a magnet one shift for all transitions is crude, and those within an ion's own shell, which colour many such crystals, are missing. If p, d or f levels of Te form a band edge, spin–orbit coupling mixes them, which can brighten a weak or forbidden transition, though not one that parity forbids, and can shrink the spread between polarisations.", "The onsets share the error of HSE06's gap. In our tests on eight chalcogenides of divalent manganese, HSE06 missed the measured gap by 0.3 eV on average, and was about 1 eV too narrow in the one oxide.", "The remaining notes are on the crystal's structure and ground state.", "Without a U, the gap in r²SCAN+rVV10 of a compound with moments on an open d shell can be several times too narrow.", "With spin–orbit coupling a gap in r²SCAN+rVV10 is usually too narrow, so it needn't be nearer the real one than the gap without.", "r²SCAN+rVV10 can choose the wrong magnetic order, or give one to a crystal that really has none."], "caution": "Some of these results are doubtful; see the notes after them.", "structure": {"cell": {"a": 4.251, "b": 15.453, "c": 11.229}, "sites": [["K", "4c", 0, 0.2484, 0.25], ["Mn", "4c", 0, 0.5368, 0.25], ["Sc", "4a", 0, 0, 0], ["Te", "4c", 0, 0.9297, 0.25], ["Te", "8f", 0, 0.3716, 0.5495]], "relaxed_in": "r²SCAN+rVV10", "starting_structure": "a calculated one from the Alexandria database"}, "values": {"refractive_index_at_long_wavelengths": 2.73, "electronic_permittivity": 7.47, "refractive_index_at_589_nm": 3.5, "refractive_index_at_589_nm_by_polarisation": {"along a": 3.76, "along b": 2.9, "along c": 3.77}, "birefringence_at_long_wavelengths": 0.311, "birefringence_at_589_nm": 0.876, "abbe_number": null, "onset_of_direct_absorption_at_1_per_μm_eV": 2.03, "onset_above_band_gap_eV": 0.19, "onset_of_direct_absorption_at_10_per_μm_eV": 2.27, "direct_absorption_at_589_nm_per_μm": 2.9, "efficiency_of_an_ideal_solar_cell_0.5_μm_thick_by_direct_absorption_percent": 19.7}, "ground_state": {"method": "r²SCAN+rVV10", "program": "dft", "energy_above_hull_meV_per_atom": 0, "magnetic_order": "antiferromagnetic"}, "notes_on_the_results": {"notes": ["Every transition is moved up by 0.55 eV, which makes the least direct gap 1.90 eV, as in HSE06. The band gap in HSE06 is 1.85 eV, and without phonons nothing is absorbed between the two.", "The transition across r²SCAN+rVV10's least direct gap is forbidden or nearly so: its Kane energy 2|p|²/m is under 0.01 eV. The first transition at that point whose mean Kane energy is 1 eV or more lies 0.69 eV higher.", "Some polarisation reaches 1 per μm at 2.01 eV, and at 2.18 eV all of them do, a spread of 0.16 eV. By axis, it is first reached at 2.01 eV along a, 2.18 eV along b and 2.15 eV along c.", "Up to 9 eV, the mean ε₂, smoothed by 0.1 eV, has peaks of 9.3 at 2.7 eV, 7.1 at 4.2 eV and 7.2 at 7.0 eV.", "Light of 589 nm lies above the direct gap, so the index there is the real part of a complex one, which we haven't tested and which can change fast with the wavelength. The mean index rises by 0.4470 from 656 to 486 nm, for an Abbe number of 5.6, which doesn't count, since the crystal absorbs at or near those wavelengths.", "Sunlight (AM1.5G) offers 18.4 mA/cm² above the band gap of 1.85 eV, of which a film 500 nm thick on a mirror, with no reflection at its front, absorbs 13.9 by direct transitions. With only the radiative loss of a perfect absorber with that gap, a film's efficiency would be 19.7%.", "Spin–orbit coupling, which is left out, narrows the band gap by an estimated 0.16 eV, and may move the onsets by as much. The absorption at 589 nm could then be much stronger.", "The remaining notes are on the crystal's structure and ground state.", "The ground state's band edges weren't searched for again with spin–orbit coupling, so its gap with that may be too wide."]}, "run_times": {"this_property": ["HSE06 single point with band energies (24 atoms, 12 k-points, bands at 7 k-points, spin-polarised): 81 s on 32 vCPUs (Intel Xeon).", "r²SCAN+rVV10 single point with independent-particle optics (24 atoms, 60 k-points, 334 bands, k·p interpolation between the k-points, spin-polarised): 8.3 min on 16 vCPUs (Intel Xeon).", "r²SCAN+rVV10 single point with independent-particle optics (24 atoms, 60 k-points, 1 k-point for the optics, 78 empty bands, spin-polarised): 1.8 min on 16 vCPUs (Intel Xeon).", "Together these used 3.4 vCPU-hours."]}}